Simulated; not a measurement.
{"formula": "Mg2CdS3", "space_group": "Fdd2", "property": "point defect", "of": {"defect": "F on S's site", "site": ["S", "16b", 0.0077, 0.0814, 0.8751]}, "method": {"name": "HSE06 supercell at one k-point, with the atoms held where r²SCAN left them after a search in PBEsol, and corrected for its size", "program": "VASP 6.6.1, with our DFT code for the band gap and the permittivities, and pydefect 0.10.1 for the correction"}, "notes": ["Only the nearest neighbours are listed, so longer bonds may be left out.", "The remaining notes are on the crystal's structure and ground state.", "The gap in r²SCAN is typically 20 to 30% too narrow, by our tests."], "caution": "Some of these results are doubtful; see the notes after them.", "values": {"host_band_gap_eV": 3.57, "stable_charges": [1, -1], "transition_levels": [{"charges": "+1/-1", "above_valence_band_eV": 2.73, "below_conduction_band_eV": 0.84}]}, "structure": {"cell": {"a": 8.102, "b": 24.308, "c": 11.464}, "sites": [["Mg", "8a", 0, 0, 0], ["Mg", "8a", 0, 0, 0.4994], ["Mg", "16b", 0.0008, 0.166, 0.4989], ["Cd", "16b", 0.0007, 0.3319, 0.4992], ["S", "16b", 0.0003, 0.2464, 0.3703], ["S", "16b", 0.0077, 0.0814, 0.8751], ["S", "16b", 0.0073, 0.4171, 0.8775]], "relaxed_in": "r²SCAN", "starting_structure": "a calculated one from the Alexandria database"}, "ground_state": {"method": "r²SCAN", "program": "our DFT code", "energy_above_hull_meV_per_atom": 21, "magnetic_order": "none"}, "notes_on_the_results": {"notes": ["Charges from +1 to −1 were calculated, in a supercell of 72 atoms whose images lie 11.5 Å apart. There, at one mean-value k-point, away from Γ, VASP relaxed 14 defect structures with PBEsol, and then, with r²SCAN, the best at each charge that the defect held. A relaxation stops, often at its first step in the second functional, once it is predicted to gain under 4 meV more in the first or 8 meV in the second, and that gain is counted. One that runs out of steps may have up to 50 meV left. The size correction (after Kumagai and Oba) uses a static permittivity of 7.0 to 7.1 by axis. Of three sites it is on the one that is lowest at a charge of +1, by 0.18 and 0.19 eV in PBEsol. Its other charges were started only there, and on another site its levels may differ.", "VASP then ran HSE06 on four of the defect's structures and on the perfect cell, with the atoms held. Those are the states that were stable in r²SCAN or might become so, and the hybrid hasn't tested any other charge. The valence-band top is the perfect cell's highest level, moved by r²SCAN's step from its k-point to the true top, and the gap of 3.6 eV is HSE06's by our DFT code.", "As the Fermi level rises through the gap, the defect's charge goes from +1 to −1. (+1/−1) lies 2.73 eV above the valence-band top and 0.84 eV below the conduction-band bottom. It takes more than one electron at once (negative U), and there the charge 0 lies 0.23 eV higher.", "Counting from the valence-band top, the study from r²SCAN's energies, in the same gap, has (+1/0) at 2.42 eV; (0/−1) unsettled at 2.82 eV. That study's energy at a charge of 0 isn't plain r²SCAN's, whose self-interaction tends to spread a carrier. The trapped electron's energy is taken from its orbital, as calculated in the same structure without that carrier. Not all of that study's levels are settled.", "At a charge of +1, it has 2 Mg at 1.94 Å, where S had 2 Mg at 2.44 Å and 2 Cd at 2.54 Å (of which 2 Cd are now 3.56 to 3.60 Å away), and lies 0.7 Å off the site. At a charge of −1, it has 2 Mg at 1.89 Å, where S had 2 Mg at 2.44 Å and 2 Cd at 2.54 Å (of which 2 Cd are now 3.18 to 3.23 Å away), and lies 1.4 Å off the site.", "With self-interaction taken out, the study in r²SCAN traps an electron 1.16 eV from the conduction-band bottom, at a charge of 0. Methods can differ by half an eV or more on such a carrier, even on one structure.", "HSE06 often makes so wide a gap too narrow, by a few tenths of an eV or, in the widest, by over 2 eV, so levels may lie further from one edge or both than is given, and one just inside the true gap may be missed."], "on_the_method": {"known_error": "Twenty donors' levels were 0.13 eV from measured ones on average, but the eight deeper than 0.1 eV were 0.3 off and the worst 1.2."}}, "run_times": {"this_property": ["Our DFT code, r²SCAN single point (24 atoms, 25 k-points): 18 s on 4 vCPUs (Intel Xeon 6975P-C).", "Our DFT code, HSE06 single point (24 atoms, 15 k-points): 1.9 min on 16 vCPUs (Intel Xeon).", "Our DFT code, r²SCAN single point with band energies (24 atoms, 32 k-points, bands at 4 k-points): 29 s on 4 vCPUs (Intel Xeon 6975P-C).", "Our DFT code, r²SCAN DFPT Γ-point phonons, permittivity and Born charges with their ground state (24 atoms, 25 k-points, further k-points of its own for the field's response): 98 s on 16 vCPUs (AMD EPYC).", "pydefect, finite-size charge corrections, 18 runs: 2 to 3 s each on 4 vCPUs (AMD EPYC), summing to 40 s.", "Its runs, timed or not, include those on the perfect crystal, and the semilocal search for the defect's structures."]}}